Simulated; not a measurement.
{"formula": "RbNaAsH", "space_group": "P3m1", "property": "spin–orbit splittings at the band edges", "method": {"name": "r²SCAN with spin–orbit coupling", "program": "dft", "known_error": "In our tests on 11 semiconductors with no atom heavier than tellurium, r²SCAN's split-off energies were typically 5% under the measured ones (in Carrier and Wei, arXiv:cond-mat/0403409), while its gaps are usually too narrow, and its spin splittings have had only one test against measurement (Sakano et al., arXiv:1205.3005)."}, "notes": ["The bands, and so the gap, were made self-consistent with spin–orbit coupling, with no atom moved.", "The remaining notes are on the crystal's structure and ground state.", "The gap in r²SCAN+rVV10 is typically 20 to 30% too narrow, by our tests."], "values": {"r²SCAN_gap_without_the_coupling_eV": 1.25, "r²SCAN_gap_with_the_coupling_eV": 1.18, "valence_top_at": "A", "conduction_bottom_at": "Γ", "valence_spin_splitting_meV": 0, "valence_spin_splitting_coefficient_α_eV_Å": "under 0.05", "conduction_spin_splitting_meV": 0, "conduction_spin_splitting_coefficient_α_eV_Å": 0.09}, "structure": {"cell": {"a": 5.13, "c": 4.547}, "sites": [["Rb", "1a", 0, 0, 0], ["Na", "1b", "1/3", "2/3", 0.4948], ["As", "1c", "2/3", "1/3", 0.4956], ["H", "1c", "2/3", "1/3", 0.8349]], "relaxed_in": "r²SCAN+rVV10", "starting_structure": "a calculated one from the Alexandria database"}, "ground_state": {"method": "r²SCAN+rVV10", "program": "dft", "energy_above_hull_meV_per_atom": 2, "magnetic_order": "none"}, "notes_on_the_results": {"notes": ["Without the coupling, neither edge is a threefold level that lies clear of the other bands, so no split-off energy is given.", "Spins at the valence edge: the band's two branches lie within 1 meV of each other. Near A they have no splitting that is linear in k, or one with a coefficient under 0.05 eV Å.", "Spins at the conduction edge: the band's two branches lie within 1 meV of each other. Near Γ they part by 2αk, with a linear coefficient α of 0.09 eV Å across [0 0 1] and next to nothing along it. The spins circle round the point at right angles to k, in Rashba's pattern. Their component along any one axis makes up at most 50% of their squared length, with each direction of k weighted by its splitting squared. Rashba's pattern makes up 100% of the spins' squared length, with the same weights."]}, "run_times": {"this_property": ["r²SCAN single point, 2 runs (4 atoms): 5 s (5×5×5 k-mesh) and 14 s (486 k-points) on 4 vCPUs (Intel Xeon).", "r²SCAN single point with band energies, 3 runs (4 atoms, 5×5×5 k-mesh): from 7 s (bands at 9 k-points) to 14 s (bands at 93 k-points) on 4 vCPUs, summing to 30 s.", "r²SCAN+SOC single point with band energies (4 atoms, 5×5×5 k-mesh, with a search for the band edges over many further k-points): 4 s on 16 vCPUs (AMD EPYC).", "Together these used 4.3 vCPU-minutes."]}}